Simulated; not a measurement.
{"formula": "Ba2PdCuZn6", "space_group": "Fm-3m", "property": "plasma frequency and Fermi velocity", "method": {"name": "r²SCAN", "program": "The DFT code and BoltzTraP2 26.3.1", "known_error": "In our tests on 28 metals, its plasma frequencies missed the measured ones by 13% in the median and were mostly too high, most of all in the magnets Fe and FeSn, at 1.7 and 2.6 times the measured."}, "notes": ["BoltzTraP2 interpolated the bands from 104 irreducible k-points. The sums over the Fermi surface are at 300 K, without spin–orbit coupling. The plasma frequency is Drude's, unscreened. All electrons are taken to have one mean free path λ, which isn't calculated. Correlations that make electrons heavier are left out."], "values": {"plasma_frequency_eV": 3.48, "rms_fermi_velocity_1e5_m_per_s": 4.27, "resistivity_times_mean_free_path_1e-16_ohm_m2": 19.3}, "structure": {"cell": {"a": 9.661}, "sites": [["Ba", "8c", 0.25, 0.25, 0.25], ["Pd", "4a", 0, 0, 0], ["Cu", "4b", 0.5, 0.5, 0.5], ["Zn", "24e", 0.2546, 0, 0]], "relaxed_in": "r²SCAN", "starting_structure": "a calculated one from the Alexandria database"}, "ground_state": {"method": "r²SCAN", "program": "dft", "energy_above_hull_meV_per_atom": 102, "magnetic_order": "none"}, "notes_on_the_results": {"notes": ["On their own k-mesh, these sums have 0.57 states per eV and atom at the Fermi level."]}, "run_times": {"this_property": ["r²SCAN single point with band energies, 2 runs (10 atoms, 6×6×6 k-mesh): 11 s (bands at 20 k-points) and 15 s (bands at 45 k-points) on 4 vCPUs (AMD EPYC).", "r²SCAN single point with band energies, 3 runs (10 atoms, 6×6×6 k-mesh): from 12 s (bands at 104 k-points) to 23 s (bands at 320 k-points) on 16 vCPUs (AMD EPYC), summing to 58 s.", "BoltzTraP2, band interpolation and Boltzmann transport, 3 runs (10 atoms): from 6 s (4 bands, 20 irreducible k-points) to 6 s (5 bands, 104 irreducible k-points) on 4 vCPUs (Intel Xeon), summing to 18 s.", "Together these used 18 vCPU-minutes."]}}